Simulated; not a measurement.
{"formula": "Mg2FeRuGe2", "space_group": "Ibam", "property": "magnetic ground state among collinear orders", "method": {"name": "r²SCAN", "program": "dft", "known_error": "On metals of V to Ni other than oxides and halides in our tests, it told rightly whether a magnet has a net moment or is an antiferromagnet in 82 of 96, made strong magnets' net moments 14% too large on average, and gave moments to 13 of 22 that have no magnetic order. Its competing phases and elements may have used any of our builds. Put on one zero, their energies agreed within 0.13 meV per atom in nine of ten, but about one magnetic run in fifty ended in another state."}, "notes": ["The moments are spins alone, and a site's is that within a sphere whose radius is about 0.4 of its atom's shortest bond.", "r²SCAN puts the magnetic metals Cr, Fe and Co too low in energy beside many of their compounds, so one that has been made can seem unstable, most of all where that element is among its competing phases.", "Plain r²SCAN's moments in the antiferromagnetic metals that we tested were about right where the measured ones are large, but 1 to 2 μB too high where those are about 2 μB or less. Plain r²SCAN also gives moments, small or large, to many metals that have no magnetic order."], "caution": "Some of these results are doubtful; see the notes after them.", "values": {"magnetic_order": "antiferromagnetic", "kind_of_order_is_decided_in_this_method": true, "net_moment_μB_per_formula_unit": 0.0, "site_moments_μB": {"Fe": [2.6, -2.6], "Ru": [0.24, -0.24]}, "list_of_orders": [{"order": "parallel spins", "energy_meV_per_magnetic_atom": 0}, {"order": "the ground state's order (spins opposed in all of the Fe–Fe pairs at 2.87 Å, none at 5.47 Å and all at 6.93 Å)", "energy_meV_per_magnetic_atom": 9.1}, {"order": "spins opposed in none of the Fe–Fe pairs at 2.87 Å, none at 5.47 Å and half at 6.93 Å", "energy_meV_per_magnetic_atom": 14.8}, {"order": "spins opposed in all of the Fe–Fe pairs at 2.87 Å, none at 5.47 Å and none at 6.93 Å", "energy_meV_per_magnetic_atom": 22}]}, "structure": {"cell": {"a": 5.492, "b": 12.565, "c": 5.798}, "sites": [["Mg", "8j", 0.2476, 0.3381, 0], ["Fe", "4a", 0, 0, 0.25], ["Ru", "4b", 0.5, 0, 0.25], ["Ge", "8j", 0.2495, 0.1184, 0]], "relaxed_in": "r²SCAN", "starting_structure": "a calculated one from the Alexandria database"}, "ground_state": {"method": "r²SCAN", "program": "dft", "energy_above_hull_meV_per_atom": 45}, "notes_on_the_results": {"notes": ["By their coarse meshes of k-points, the list's energies can be several meV off.", "Spins are opposed in all of the Fe–Fe pairs at 2.90 Å. The spins form alternating (011) layers, 2.6 Å apart.", "This is the lowest state found from ten collinear starts. The list's distances and energies, per Fe, are from rougher runs with fewer k-points, on the structure relaxed from parallel spins. With the two compared states relaxed and with the full k-points, this state lies 11.7 meV per Fe below parallel spins. The list leaves out further states, from +26 up.", "This order ends lower than in the list, after a relaxation that strains the crystal by up to 1.3% and shifts atoms by up to 0.04 Å."]}}